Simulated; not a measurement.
{"formula": "Sr2CuSbP", "space_group": "Cmc2_1", "property": "band gap", "method": {"name": "HSE06, without phonons or spin–orbit coupling, but for the values that name the coupling", "program": "dft", "known_error": "In our tests HSE06 closed several narrow gaps, of up to 0.3 eV, and an optical one of 0.75 eV. A zero can also be false where the real crystal has a lower symmetry."}, "structure": {"cell": {"a": 4.045, "b": 17.319, "c": 7.779}, "sites": [["Sr", "4a", 0, 0.0133, 0], ["Sr", "4a", 0, 0.2595, 0.4329], ["Cu", "4a", 0, 0.3718, 0.1046], ["Sb", "4a", 0, 0.3882, 0.7762], ["P", "4a", 0, 0.1393, 0.7297]], "relaxed_in": "r²SCAN+rVV10", "starting_structure": "a calculated one from the Open Quantum Materials Database"}, "values": {"band_gap_eV": 0.0, "band_gap_with_spin_orbit_eV": 0.0}, "ground_state": {"method": "r²SCAN+rVV10", "program": "dft", "energy_above_hull_meV_per_atom": 93, "band_gap_eV": 0.0, "band_gap_with_spin_orbit_eV": 0.0, "magnetic_order": "none"}, "notes_on_the_results": {"notes": ["When HSE06 is made self-consistent with spin–orbit coupling, there is still no gap."]}, "run_times": {"this_property": ["HSE06 single point with band energies (10 atoms, 80 k-points, bands at 6 k-points): 30 s on 16 vCPUs (AMD EPYC).", "r²SCAN+SOC single point with band energies (10 atoms, 144 k-points, with a search for the band edges over many further k-points): 35 s on 16 vCPUs (AMD EPYC).", "HSE06+SOC single point with band energies (10 atoms, 80 k-points, bands at 1 k-point): 3.6 min on 32 vCPUs (AMD EPYC).", "r²SCAN single point, 2 runs (10 atoms): 22 s (40 k-points) and 98 s (360 k-points) on 4 vCPUs (Intel Xeon).", "r²SCAN single point with band energies (10 atoms, 200 k-points, bands at 175 k-points): 24 s on 16 vCPUs (Intel Xeon).", "Together these used 2.4 vCPU-hours."]}}